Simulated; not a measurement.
{"formula": "NaV3Cl8", "space_group": "R-3m", "property": "relaxed structure and formation energy", "method": {"name": "r²SCAN+U+rVV10 (U = 1 eV on V)", "program": "dft", "known_error": "On oxides and halides with a U in our tests, it missed measured formation enthalpies by 0.03 eV per atom and volumes by 2% on average. Its competing phases and elements may have used any of our builds. Put on one zero, their energies agreed within 0.13 meV per atom in nine of ten, but about one magnetic run in fifty ended in another state."}, "notes": ["A learned potential took the relaxation's first steps, and DFT finished it. No distortion of lower symmetry was looked for, except any that an order of spins or orbitals brings, so the crystal may be unstable against one.", "The hull is built from a list of measured and predicted phases of these elements, in the same method. Most of those were relaxed by a learned potential and then loosely by DFT, which in a few left the potential's cell as it was.", "The energies of the metals with a U, and of O₂, F₂ and Cl₂, each have a shift that is fitted to measured formation enthalpies.", "The states at the Fermi level are averaged over about 0.1 eV.", "A label such as Cl1 counts that element's sites, in the structure's order.", "The formation energy is relative to bcc Na, V's fitted energy and Cl₂'s fitted energy.", "r²SCAN+U+rVV10 can choose the wrong magnetic order, or give one to a crystal that really has none."], "caution": "Some of these results are doubtful; see the notes after them.", "structure": {"cell": {"a": 7.345, "c": 17.17}, "sites": [["Na", "3a", 0, 0, 0], ["V", "9e", 0.5, 0, 0], ["Cl", "6c", 0, 0, 0.2533], ["Cl", "18h", 0.1541, 0.8459, 0.5888]], "relaxed_in": "r²SCAN+U+rVV10 (U = 1 eV on V)", "before_relaxation": {"source": "a calculated one from the Alexandria database", "space_group": "C2/m", "cell": {"a": 12.846, "b": 7.418, "c": 7.667, "beta": 124.67}, "sites": [["Na", "2a", 0, 0, 0], ["V", "2b", 0, 0.5, 0], ["V", "4e", 0.25, 0.25, 0], ["Cl", "4i", 0.2528, 0, 0.2104], ["Cl", "4i", 0.2609, 0, 0.7867], ["Cl", "8j", 0.0192, 0.272, 0.7896]]}}, "values": {"formation_energy_eV_per_atom": -1.645, "energy_above_hull_meV_per_atom": 17, "band_gap_eV": 0.0, "states_at_fermi_level_per_eV_per_atom": 0.24, "unenhanced_sommerfeld_coefficient_mJ_per_K2_per_mol_of_atoms": 0.57, "density_g_per_cm3": 2.85, "volume_Å3_per_atom": 22.29, "magnetic_order": "ferromagnetic", "kind_of_order_is_decided_in_this_method": false, "net_moment_μB_per_formula_unit": 8.0, "dimensions_of_bonding": 2, "is_polar": false, "nearest_neighbours_Å": {"V–Cl": 2.44, "Na–Cl": 2.64}, "neighbours": {"Na": "6 Cl at 2.64 Å [NaCl₆ octahedron, angles 83 to 97°]", "V": "6 Cl (4 at 2.44 and 2 at 2.53 Å) [VCl₆ octahedron, angles 85 to 95°]", "Cl1": "3 V at 2.53 Å", "Cl2": "2 V at 2.44 Å and 1 Na at 2.64 Å"}, "shortest_distances_of_other_pairs_Å": {"Na–V": 3.67, "V–V": 3.67}, "lowest_mixture_of_other_formulas": [{"formula": "NaV2Cl6", "space_group": "P-31m", "share_of_atoms": 0.75, "formation_energy_eV_per_atom": -1.675, "structure_is_from": "Alexandria"}, {"formula": "VCl2", "space_group": "P-3m1", "share_of_atoms": 0.25, "formation_energy_eV_per_atom": -1.623, "structure_is_from": "the Materials Project"}], "energy_above_that_mixture_meV_per_atom": 17}, "notes_on_the_results": {"notes": ["The crystal's relaxation began in space group C2/m with 12 atoms in the primitive cell, and ended within 0.03 Å of the higher symmetry of space group R-3m.", "Through its 6 Cl, Na shares edges with 6 V. Through its 6 Cl, V shares edges with 2 Na and 4 V.", "The strongest bonds, judged by their lengths, form layers, and the shortest contact between those is Cl–Cl at 3.63 Å.", "No other structure of this formula was found to lie lower.", "The magnetic order is undecided, since the lowest states are too close to rank with confidence.", "Occupations of the d shells' natural orbitals, out of 1 for each spin, with U = 1 eV on V: V, majority 0.99 × 2, 0.72, 0.23, 0.18 and minority 0.16, 0.14, 0.05, 0.04, 0.03.", "The electrons with a U may settle in several states, and this is the lowest that a search found in this cell.", "Any gap is under 0.05 eV. Its Fermi level lies about 0.2 eV below a gap of about 2.3 eV, with 1 hole between them for every 12 atoms.", "The crystal comes out as a metal with its U, which suits insulators: a U favours moments, and an order of charges or orbitals that would open a gap can be missed."]}, "run_times": {"relaxation_and_ground_state": ["The learned potential PET-OMat, first guess at the structure, which DFT may not use (12 atoms): 6 s on 4 vCPUs (AMD EPYC).", "r²SCAN+U+rVV10 single point, 5 runs (12 atoms): from 7 s (3×3×3 k-mesh, spin-polarised) to 11 s (24 k-points, spin-polarised, light settings) on 4 vCPUs, summing to 44 s.", "r²SCAN+U+rVV10 single point, 13 runs (spin-polarised, light settings): from 4 s (24 atoms, 32 k-points) to 22 s (48 atoms, 16 k-points) on 16 vCPUs, summing to 2.8 min.", "r²SCAN+U+rVV10 search for the lowest filling of the orbitals, 2 runs (12 atoms, 2×2×2 k-mesh, spin-polarised, light settings): 23 to 24 s each on 4 vCPUs.", "r²SCAN+U+rVV10 relaxation, 10 runs (spin-polarised): from 23 s (12 atoms, 5×5×5 k-mesh, 8 steps) to 3.8 min (48 atoms, 45 k-points, 6 steps) on 16 vCPUs, summing to 14 min.", "r²SCAN+U+rVV10 single point with band energies, 2 runs (12 atoms, 384 k-points, spin-polarised): 32 s (bands at 29 k-points) and 42 s (bands at 242 k-points) on 16 vCPUs (Intel Xeon).", "Together these used 4.9 vCPU-hours."]}}